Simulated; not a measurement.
{"fragment": "Ta(CH3O)3", "formula": "TaC3H9O3", "face": "ε-TaN(10-11)", "about": "Part of a network of reactions for the thermal atomic layer deposition of TaN on itself. The slab was cut from the crystal at rev-vdW-DF2's lattice (a = 5.210, c = 2.913 Å), and is 9.2 Å thick, with its lowest 58% of atoms held and N outermost. In rev-vdW-DF2 it had the lowest surface energy of 12 endings with the film's own formula, of 4 low-index faces that aren't polar, each in its smallest cell. In rev-vdW-DF2's tests of this slab with Cl, CO and an adatom, a finer k-mesh than the energies' moved an energy of adsorption by up to 0.02 eV (0.7%), a wider cell (where the site was the same) by 0.006 eV (0.3%), and more held layers by 0.03 eV (1.1%), where the percentages are of those energies' mean size. Vibrations are taken on a rigid slab, so by the reduced mass the stretch of a bond to one of its N, other than H's, can be a quarter or more too low. The film is taken to be this form of the crystal, though it may grow in another, or be amorphous.", "method": "Plane-wave PAW DFT. rev-vdW-DF2 made the structures and vibrations, from starts that learned potentials proposed, and r²SCAN+rVV10, optB88-vdW and RPBE are single points on those structures. optB88-vdW is close kin to rev-vdW-DF2, so their agreement shows little, and RPBE has no dispersion, so it binds large fragments too weakly. A star marks what is adsorbed. Each fragment is alone in its cell on a clean face, where a film that grows is crowded and rough. Energies are electronic, with no zero-point energy unless they say so. The slab is Ta48N48, with its lowest 56 atoms held, in a cell of 1.12 nm² by 27.5 Å, with a dipole correction. Its k-mesh is 2×2 shifted for structures and 3×3 shifted for energies, which are extrapolated from a Gaussian smearing of 0.2 eV. Each energy had a search for lower electronic states. rev-vdW-DF2's also tested for a magnet, and the other methods have spin only where it found one. Free molecules and solids were relaxed in rev-vdW-DF2 too, in cells and meshes of their own, and each method has one cutoff for them and the slab. Atoms count as bonded within 1.22 times the sum of their covalent radii plus 0.1 Å, and hollows of different stacking aren't told apart. Wavenumbers are with the slab held still, so by the reduced mass the stretch of a bond to one of its atoms is too low, by up to about half where that atom is much the lighter.", "search": "The learned potential PET-MAD relaxed 112 starts, which were made by docking it at random sites. It then tried 96 changes to the lowest. Another learned potential relaxed 144 more starts. DFT relaxed 5 of the proposed structures.", "known_errors": ["Against 9 binding energies of H, O and small molecules on Ru, Rh and Ir, derived from measurements, the mean absolute error was 0.33 eV (29% of the mean size) in rev-vdW-DF2, 0.49 (43%) in r²SCAN+rVV10, 0.33 (29%) in optB88-vdW and 0.29 (25%) in RPBE. In rev-vdW-DF2, all of them were too strong. RPBE's error is mostly that of NH₃ and two alkanes, which it binds too weakly or not at all. In rev-vdW-DF2, 7 differences between them of over 0.2 eV (0.61 on average) were 25% off, and 100% had the right sign. So rev-vdW-DF2 missed our pass mark (0.2 eV and 25%, with differences under 50% off and 85% right in sign). Trends between faces are barely tested. No measured case had a halogen, a precursor or a large ligand, or was on Mo or a compound.", "In all 26 whole reactions that were checked against tabulated enthalpies (of metal halides, carbonyls and RuO₄), all four methods put the way from the gaseous precursor to the film too far uphill, by a mean 1.6 to 1.9 eV a molecule (47% to 57% of the mean size). Their spread doesn't show this error, and how it's shared among the steps is unknown.", "A random 75 early fragments were searched again, about three times as hard and from another seed. In rev-vdW-DF2 that found a state over 0.1 eV lower (3% of a mean formation energy) in 6 of them, by at most 0.8 eV. The larger ones among them had had about 50 to 65 starts on PET-MAD, where later ones have 112."], "first_starts_that_became_something_else_on_PET-MAD": {"Ta(CH3O)2* + CH3O*": 7}, "formation_energy_eV": {"reaction": "Ta(solid) + 3 CH4(g) + 3 H2O(g) → Ta(CH3O)3* + 4.5 H2(g)", "rev-vdW-DF2": -1.86, "r²SCAN+rVV10": -1.9, "optB88-vdW": -2.32, "RPBE": 0.33, "range": "2.65 eV, 165% of their mean size (0.46 eV without RPBE)", "signs": "differ, but only by RPBE's"}, "in_rev-vdW-DF2": {"bonded": "Ta to 1 N and 4 Ta; O to 1 Ta (×2)", "bonds_to_the_slab_Å": {"Ta1–N(s)": [2.08], "Ta1–Ta(s)": [2.72, 3.03, 3.39, 3.59], "O6–Ta(s)": [2.16], "O11–Ta(s)": [2.15]}, "own_bonds_Å": {"Ta1–O6": 2.09, "C2–O6": 1.45, "Ta1–O11": 2.06, "C7–O11": 1.44, "Ta1–O16": 1.89, "C12–O16": 1.41}, "bader_charge_e": -0.11, "bader_charges_e": {"Ta1": 1.8, "C2": 0.43, "O6": -1.21, "C7": 0.46, "O11": -1.19, "C12": 0.52, "O16": -1.12}, "work_function_eV": {"clean": 4.28, "with_it": 3.18}, "d_band_centre_of_the_bonded_atoms_when_clean_eV": 0.9, "largest_move_of_a_slab_atom_Å": 0.16, "wavenumbers_cm-1": "58 61 80 85 93 99 109 124 145 152 159 160 181 200 215 251 302 355 410 426 514 944 1011 1081 1125 1128 1129 1136 1150 1150 1399 1408 1417 1420 1420 1431 1434 1435 1439 2807 2909 2921 2942 2986 2988 3002 3005 3016", "poses_and_their_eV_above_it_on_the_structures_mesh": [["Ta to 1 N and 4 Ta; O to 1 Ta (×2)", 0.0], ["Ta to 2 N and 4 Ta; O to 1 Ta (×2)", 0.03], ["Ta to 2 N and 4 Ta; O to 1 Ta; O to 2 Ta", 0.37]], "structure_Å": "Ta1 0.00 0.00 1.34; C2 -2.01 2.27 2.35; H3 -3.03 2.34 1.96; H4 -1.98 1.60 3.22; H5 -1.63 3.26 2.64; O6 -1.16 1.74 1.29; C7 -2.17 -2.08 2.37; H8 -2.14 -1.47 3.29; H9 -3.11 -1.88 1.83; H10 -2.13 -3.15 2.63; O11 -1.04 -1.76 1.55; C12 2.84 0.70 2.56; H13 3.12 0.54 3.61; H14 3.37 -0.05 1.93; H15 3.13 1.72 2.26; O16 1.45 0.53 2.42; Ta(s) 0.68 0.26 -1.29; Ta(s) -2.80 0.21 -0.90; Ta(s) -0.65 -2.33 -0.49; Ta(s) -0.56 2.81 -0.49; N(s) 1.09 -1.32 0.15"}, "run_times": ["a search for a fragment's poses with the learned potential PET-MAD (112 atoms): 1,811 s on 16 vCPUs (Intel Xeon).", "relaxations with a learned potential, and not DFT (112 atoms): 35 s on one shared H100.", "rev-vdW-DF2 relaxation of a slab, 6 runs (96 to 112 atoms): 72 to 3,098 s each on 16 vCPUs (AMD EPYC, Intel Xeon).", "rev-vdW-DF2 single point on a slab, with a search for lower electronic states, 4 runs (96 to 112 atoms): 88 to 1,536 s each on 16 vCPUs (AMD EPYC, Intel Xeon).", "r²SCAN+rVV10 single point on a slab, with a search for lower electronic states, 2 runs (96 to 112 atoms): 280 to 368 s each on 16 vCPUs (AMD EPYC, Intel Xeon).", "optB88-vdW single point on a slab, with a search for lower electronic states, 2 runs (96 to 112 atoms): 127 to 368 s each on 16 vCPUs (Intel Xeon).", "RPBE single point on a slab, with a search for lower electronic states, 2 runs (96 to 112 atoms): 84 to 103 s each on 16 vCPUs (AMD EPYC, Intel Xeon).", "rev-vdW-DF2 force constants of an adsorbate by finite differences in the DFT code, 3 runs (112 atoms): 1,079 to 2,239 s each on 16 vCPUs (AMD EPYC, Intel Xeon)."]}